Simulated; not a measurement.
{"formula": "YTiIr2Ga", "space_group": "I-4m2", "property": "orbital make-up of the electronic states", "method": {"name": "r²SCAN, with Löwdin's projections of the states", "program": "our DFT code", "known_error": "In our tests on 61 crystals, our DFT code and VASP agreed within 0.05 eV on a centre and 1 point on a share nine times in ten, but another choice of orbitals often changes a share by 10 to 60% of itself, and typically moves a centre by 0.1 eV, or by 0.3 for an early metal's d and 0.7 for a metal's p."}, "notes": ["Our DFT code projects the states on free atoms' orbitals, made orthogonal by Löwdin's method, and our own script averages over energy, so counts and shares are approximate.", "A shell's centre is the mean energy of the middle 80% of its filled states, over all its element's atoms, and its marks are the means around their 10% and 90% points. Its count includes its share of the bonds, so a formally empty shell has one too.", "Energies are from the Fermi level, and states are counted down to −12 eV, or −17 for Y 4d, Ti 3d, Ga 4s and Ga 4p. A shell may have gaps between its marks, so its centre is a mean and needn't be a level. Weight in a distant band can pull a mark far out, and the centre too.", "Densities of states are of both spins, and are converged to about 5%, except beside narrow peaks and in dips. Those at the Fermi level are averaged over about 0.1 eV, so beside a steep edge they take in its tail.", "The rest of the states lies in shells that aren't named, such as most elements' outer s, or in no orbital, as between the atoms. Most metals' empty p shells aren't projected on, so their neighbours' counts and shares take in part of that weight.", "The d shell of Y is wide enough to take in part of the neighbours' states, so its weight in the filled states and at the Fermi level can be too high.", "These states are calculated without spin–orbit coupling, which would split Ir 5d."], "structure": {"cell": {"a": 3.978, "c": 11.594}, "sites": [["Y", "2a", 0, 0, 0], ["Ti", "2c", 0, 0.5, 0.25], ["Ir", "4e", 0, 0, 0.3878], ["Ga", "2d", 0, 0.5, 0.75]], "relaxed_in": "r²SCAN", "starting_structure": "a calculated one from the Alexandria database"}, "values": {"filled_shells": {"Y 4d": {"electrons_per_atom": 1.9, "centre_eV": -2.87, "lower_mark_eV": -5.4, "upper_mark_eV": -0.4}, "Ti 3d": {"electrons_per_atom": 2.8, "centre_eV": -2.39, "lower_mark_eV": -4.7, "upper_mark_eV": -0.4}, "Ir 5d": {"electrons_per_atom": 8.0, "centre_eV": -3.07, "lower_mark_eV": -4.5, "upper_mark_eV": -1.6}, "Ga 4s": {"electrons_per_atom": 1.2, "centre_eV": -7.34, "lower_mark_eV": -8.8, "upper_mark_eV": -2.5}, "Ga 4p": {"electrons_per_atom": 2.4, "centre_eV": -3.58, "lower_mark_eV": -5.7, "upper_mark_eV": -0.6}}, "states_at_the_fermi_level_per_eV_per_atom": 0.61, "mean_states_per_eV_per_atom_in_ranges_from_the_fermi_level": {"−1.5 to 0 eV": 0.5, "−0.3 to 0 eV": 0.61, "0 to 0.3 eV": 0.79, "0 to 1.5 eV": 0.64}, "shares_at_the_fermi_level_percent": {"Ti 3d": 29, "Ir 5d": 21, "Y 4d": 18, "Ga 4p": 15, "Ga 4s": 2, "the rest": 15}, "states_at_the_fermi_level_per_eV_per_atom_of_its_element": {"Y 4d": 0.56, "Ti 3d": 0.88, "Ir 5d": 0.33, "Ga 4s": 0.054, "Ga 4p": 0.46}}, "ground_state": {"method": "r²SCAN", "program": "our DFT code", "energy_above_hull_meV_per_atom": 58, "magnetic_order": "none"}, "notes_on_the_results": {"notes": ["Within 1.5 eV of the Fermi level the density of states, per eV and atom and averaged over about 0.1 eV, is highest (0.94) at +0.25 eV. It stays above half of that from −0.68 to +1.08 eV. Within 1.5 eV of the Fermi level it is lowest (0.39) at −0.85 eV."]}, "run_times": {"this_property": ["Our DFT code, r²SCAN single point with density of states (5 atoms, 10×10×10 k-mesh, 18×18×18 k-mesh for the density of states): 12 s on 16 vCPUs (AMD EPYC)."]}}